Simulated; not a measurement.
{"formula": "BiScTe3", "space_group": "R3m", "property": "point defect", "of": {"defect": "Te vacancy", "site": ["Te", "3a", 0, 0, 0.8221]}, "method": {"name": "HSE06 supercell at one k-point, with the atoms held where r²SCAN+rVV10 left them after a search in PBEsol, and corrected for its size", "program": "VASP 6.6.1, with our DFT code for the band gap and the permittivities, our DFT code for the step to the valence-band top, and pydefect 0.10.1 for the correction", "known_error": "Seven anion vacancies' levels were 0.5 eV from measured ones on average. Any check of this hybrid's levels against measurement, here or in the notes, used r²SCAN's step from the supercell's highest filled level to the valence-band top. None was repeated with the hybrid's own step, which is used here. That step is calculated in our DFT code, and is taken to be the same in VASP."}, "notes": ["The remaining notes are on the crystal's structure and ground state.", "Without spin–orbit coupling, the gap in r²SCAN+rVV10 of a compound of Pb, Bi or Po can be far wider than the real one, as it is in PbTe and Bi₂Te₃.", "With spin–orbit coupling a gap in r²SCAN+rVV10 is usually too narrow, so it needn't be nearer the real one than the gap without."], "caution": "Some of these results are doubtful; see the notes after them.", "values": {"host_band_gap_eV": 1.29, "stable_charges": [2, 1, 0], "further_charges_may_be_stable": true, "transition_levels": [{"charges": "+2/+1", "above_valence_band_eV": null, "below_conduction_band_eV": null}, {"charges": "+1/0", "above_valence_band_eV": null, "below_conduction_band_eV": null}]}, "structure": {"cell": {"a": 4.248, "c": 30.965}, "sites": [["Bi", "3a", 0, 0, 0], ["Sc", "3a", 0, 0, 0.2038], ["Te", "3a", 0, 0, 0.3895], ["Te", "3a", 0, 0, 0.5946], ["Te", "3a", 0, 0, 0.8221]], "relaxed_in": "r²SCAN+rVV10", "starting_structure": "a calculated one, made by putting other elements into a structure from the Materials Project or the Crystallography Open Database and relaxing it with the learned potential PET-OMat"}, "ground_state": {"method": "r²SCAN+rVV10", "program": "our DFT code", "energy_above_hull_meV_per_atom": 23, "magnetic_order": "none"}, "notes_on_the_results": {"notes": ["Charges from +2 to 0 were calculated, in a supercell of 50 atoms whose images lie 11.2 Å apart. There, at one mean-value k-point, away from Γ, VASP relaxed eight defect structures with PBEsol, and then, with r²SCAN+rVV10, the best at each charge that the defect held. A relaxation stops, often at its first step in the second functional, once it is predicted to gain under 4 meV more in the first or 8 meV in the second, and that gain is counted. One that runs out of steps may have up to 50 meV left. The size correction (after Kumagai and Oba) uses a static permittivity of 17 to 43 by axis. Of three sites it is on the one that is lowest at a charge of +2, by 0.02 and 0.30 eV in PBEsol. Its other charges were started only there, and on another site its levels may differ.", "VASP then ran HSE06 on two of the defect's structures and on the perfect cell, with the atoms held. Those are the states that were stable in r²SCAN or might become so, and the hybrid hasn't tested any other charge. The valence-band top is the perfect cell's highest level, moved by HSE06's own step from its k-point to the true top, and the gap of 1.3 eV is HSE06's by our DFT code. Spin–orbit coupling is left out, and may narrow that gap by up to about 1 eV. The step from the perfect cell's highest filled level to the valence-band top is 0.48 eV, by two HSE06 runs in our DFT code on r²SCAN+rVV10's structures: the perfect supercell at its one k-point, and the crystal's own cell on a k-mesh. Having only one k-point shifts that level, usually downwards through the exact exchange, and counting the step from it cancels that error.", "A carrier is widely spread in the hybrid. In so small a cell its exchange with itself and the size correction then make its level too deep, so that isn't settled.", "As the Fermi level rises through the gap, the defect's charge seems to go from +2 to +1, then 0. (+1/0) isn't settled: at a charge of 0, a further electron may well be held like the one before it, but this method can't show by how much. It isn't known whether the defect can turn negative.", "At a charge of +2, its 3 nearest Sc (at first 2.87 Å away) move about 0.35 Å outwards. At a charge of +1, with one unpaired electron and 44% of the atoms' spin on three Sc and one Bi, its 3 nearest Sc (at first 2.87 Å away) move about 0.4 Å outwards.", "At a charge of +1 a carrier has a wide orbital, which in so small a cell gains up to 0.08 eV too much by exchange with itself, so it may be bound that much less.", "The study in r²SCAN has these doubts, which the hybrid hasn't tested. With the Fermi level at the conduction-band bottom, Bi on Te's site and a distant vacancy of Bi together cost 7.0 eV less, so there this vacancy may turn into such a pair. A separate search, for the crystal's doping limits, found this defect lower, with a formation energy at the valence-band top of 1.84 eV at a charge of −1, 2.22 eV at −2 and 2.18 eV at −3, though perhaps on another site. So a stable charge or a level may be missing or wrong here.", "Separate calculations, on this crystal or similar ones, suggest that, at a charge of 0, the vacancy may have a lower structure than this search found, in which an atom of another element has left its own site for the empty one. So the values that this is estimated to change most aren't given, and others may be off by some tenths of an eV. The other values and notes are for the structures that were found, which may persist behind a barrier that wasn't calculated."]}, "run_times": {"this_property": ["Our DFT code, r²SCAN single point, 2 runs (5 atoms): 5 s (64 k-points) and 17 s (338 k-points) on 4 vCPUs (Intel Xeon).", "Our DFT code, r²SCAN single point with band energies, 5 runs (5 atoms): from 4 s (121 k-points, bands at 4 k-points) to 8 s (64 k-points, bands at 49 k-points) on 4 vCPUs, summing to 30 s.", "Our DFT code, HSE06 single point with band energies (5 atoms, 100 k-points, bands at 3 k-points): 93 s on 16 vCPUs (AMD EPYC).", "Our DFT code, r²SCAN DFPT Γ-point phonons, permittivity and Born charges with their ground state (5 atoms, 169 k-points, further k-points of its own for the field's response): 38 s on 16 vCPUs (AMD EPYC).", "pydefect, finite-size charge corrections, 8 runs: 2 to 3 s each on 4 vCPUs, summing to 19 s.", "Our DFT code, HSE06 single point of the perfect supercell for the step to the valence-band top (50 atoms, 1 k-point): 10 s on 16 vCPUs (Intel Xeon).", "Our DFT code, HSE06 single point with band edges for the step to the valence-band top (5 atoms, 147 k-points): 10 s on 16 vCPUs (Intel Xeon).", "Its runs, timed or not, include those on the perfect crystal, and the semilocal search for the defect's structures."]}}